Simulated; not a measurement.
{"formula": "GeS2", "space_group": "P2_1/c", "property": "pair of antisites", "of": {"defect": "Ge and S on each other's sites", "ends_as": "another defect, in which an exchanged atom lies far from the site that it was given", "charge": 0}, "method": {"name": "r²SCAN+rVV10 supercell, relaxed in a fixed cell", "program": "dft", "known_error": "It wasn't checked against measurement; in our tests larger cells changed it by up to 0.52 eV, and may change it by more where the two atoms aren't neighbours or leave their sites."}, "notes": ["Two nearby atoms of unlike elements, from among Ge and S, were exchanged in a supercell of 96 atoms that repeats every 13.2 Å, and all atoms were relaxed in the fixed cell.", "Only the neutral defect was calculated, though in a crystal with a gap a charged one may cost less.", "An element's sites are numbered in the order in which the structure lists them.", "The remaining notes are on the crystal's structure and ground state.", "A real form can lie above another if it is made at high pressure or temperature. DFT can also misrank two forms, as r²SCAN puts rutile above anatase, and hcp Co above bcc.", "The gap in r²SCAN+rVV10 is typically 20 to 30% too narrow, by our tests."], "caution": "The crystal's structure or ground state is in some doubt; see the notes after the results.", "values": {"energy_to_exchange_two_nearby_atoms_eV": 2.99}, "structure": {"cell": {"a": 6.719, "b": 16.122, "c": 11.445, "beta": 90.79}, "sites": [["Ge", "4e", 0.1576, 0.1527, 0.279], ["Ge", "4e", 0.1734, 0.6925, 0.7761], ["Ge", "4e", 0.329, 0.1516, 0.7208], ["Ge", "4e", 0.3399, 0.5026, 0.7045], ["S", "4e", 0.0731, 0.1691, 0.5998], ["S", "4e", 0.1686, 0.6772, 0.2133], ["S", "4e", 0.1763, 0.6091, 0.622], ["S", "4e", 0.2213, 0.0364, 0.3779], ["S", "4e", 0.2727, 0.1129, 0.1053], ["S", "4e", 0.3293, 0.2442, 0.8633], ["S", "4e", 0.3332, 0.0257, 0.8006], ["S", "4e", 0.4202, 0.6677, 0.9019]], "relaxed_in": "r²SCAN+rVV10", "starting_structure": "a measured one from the Crystallography Open Database"}, "ground_state": {"method": "r²SCAN+rVV10", "program": "dft", "energy_above_hull_meV_per_atom": 8, "magnetic_order": "none"}, "notes_on_the_results": {"notes": ["The cheapest pair that stays exchanged is Ge3–S1 (2.21 Å), whose exchange takes 2.99 eV.", "The exchanged Ge ends 1.9 Å from the site that it was given, so the energy is that of what the swap turns into, and not of a plain pair of antisites. The distances that shorten by 0.4 Å or more, to under 3.6 Å, are 1 Ge–S from 3.68 to 2.33 Å, 1 Ge–S from 3.87 to 3.05 Å, 1 Ge–Ge from 5.25 to 3.57 Å, 1 Ge–S from 3.88 to 3.45 Å, 1 S–S from 4.04 to 3.30 Å and 1 S–S from 4.42 to 3.49 Å. In all, 2 Ge and 1 S move by 0.6 to 1.9 Å.", "The crystal's gap in r²SCAN+rVV10 is 2.72 eV, and the swap leaves 2.0 electrons in it, about 0.6 eV above the valence band. Its empty levels lie down to about 0.1 eV under the conduction band, and further filled levels lie up to about 0.2 eV above the valence band.", "A learned potential (PET-OMat) gave DFT its first guesses, and found no other low minimum by pushing the atoms around this pair, leaving aside any in which it goes back. Also relaxed: Ge3–S6 (2.21 Å), 0.01 eV higher; Ge1–S6 (2.23 Å) from a pushed guess, 0.11 eV higher; Ge1–S6 (2.23 Å) from its first guess, 0.27 eV higher; Ge4–S3 (2.24 Å), 0.27 eV higher; Ge3–S8 (2.22 Å) from a pushed guess, 0.30 eV higher; Ge2–S8 (2.22 Å) from a pushed guess, 0.74 eV higher; Ge2–S3 (2.22 Å), 0.77 eV higher; Ge1–S4 (2.23 Å), 0.77 eV higher; Ge4–S7 (2.23 Å), 0.79 eV higher; Ge3–S8 (2.22 Å) from its first guess, 0.83 eV higher; Ge2–S1 (2.23 Å), 0.84 eV higher; Ge4–S4 (2.24 Å), 1.15 eV higher; and 2 more. Ge4–S5 (2.22 Å) doesn't count, since on relaxing one of the two atoms goes back to its own site. Further pairs were relaxed only with that potential, which puts Ge2–S2 (2.22 Å), Ge1–S2 (2.23 Å), Ge2–S6 (3.81 Å) and 29 more higher, though it can misrank them. The relaxation kept any symmetry that the pair has, which may be all that stops its atoms from going back.", "The remaining notes are on the crystal's structure and ground state.", "The crystal lies 8 meV per atom above another structure of this formula, a measured one (COD 1528803) in space group I-42d, whose strongest bonds, judged by their lengths, form a three-dimensional network."]}, "run_times": {"this_property": ["The learned potential PET-OMat, relaxations of a supercell with an antisite pair, 2 runs (96 atoms): 61 s (1 defect position) and 4.0 min (45 defect positions) on 16 vCPUs (Intel Xeon).", "r²SCAN+rVV10 relaxation in a fixed cell, 20 runs (96 atoms, 4 k-points): from 57 s (6 steps) to 3.5 min (22 steps) on 16 vCPUs (AMD EPYC), summing to 36 min.", "r²SCAN+rVV10 single point, 42 runs: from 14 s (48 atoms, 8 k-points) to 2.2 min (96 atoms, 4 k-points, spin-polarised) on 16 vCPUs, summing to 44 min.", "Together these used 23 vCPU-hours.", "Its runs, timed or not, include those on the perfect crystal."]}}